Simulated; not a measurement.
{"formula": "Pd6In5Sn", "space_group": "Cmmm", "property": "Bader charges", "method": {"name": "r²SCAN, with Bader's analysis of the density", "program": "our DFT code", "known_error": "In our tests on over 100 crystals, our DFT code's and VASP's mean charges of an element differed by 0.01 e in the median, and by about 0.3 e at most, in perchlorates, where our DFT code's match a calculation with all the electrons."}, "notes": ["A Bader charge is not an oxidation state: in a salt it's usually smaller, and in an alloy it also counts how the atoms share the space.", "Our own script averages the atoms' charges, and gives any maximum of the density on a bond between two like atoms of a non-metal or metalloid to those atoms.", "Electrons between the atoms, as in an electride, count as an atom's unless the density has a maximum there.", "The values leave out spin–orbit coupling."], "structure": {"cell": {"a": 4.629, "b": 13.879, "c": 6.578}, "sites": [["Pd", "4k", 0, 0, 0.2511], ["Pd", "8n", 0, 0.3345, 0.2499], ["In", "2b", 0.5, 0, 0], ["In", "4i", 0, 0.1672, 0], ["In", "4j", 0, 0.1684, 0.5], ["Sn", "2c", 0.5, 0, 0.5]], "relaxed_in": "r²SCAN", "starting_structure": "a calculated one from the Alexandria database"}, "values": {"mean_charges_e": {"Pd": -0.59, "In": 0.61, "Sn": 0.51}, "mean_basin_volumes_Å3": {"Pd": 18.5, "In": 16.5, "Sn": 17.9}}, "ground_state": {"method": "r²SCAN", "program": "our DFT code", "energy_above_hull_meV_per_atom": 35, "magnetic_order": "none"}, "run_times": {"this_property": ["Our DFT code, r²SCAN single point with Bader charges (12 atoms, 432 k-points): 21 s on 16 vCPUs (Intel Xeon)."]}}